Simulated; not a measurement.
{"formula": "AcHgIO6", "space_group": "P312", "property": "band gap", "method": {"name": "HSE06, without phonons or spin–orbit coupling, but for the values that name the coupling", "program": "dft", "known_error": "In our tests on 150 semiconductors to which it gave 1 to 4 eV, HSE06 missed the measured gap by 0.3 eV on average, and was up to about 1 eV too narrow in ionic ones."}, "notes": ["HSE06's band edges were sought on its k-mesh, at points where the ground state's bands lie at or near their edges, and where its own levels pointed to a narrower gap. So a place that symmetry doesn't fix is usually taken from those bands, and is only rough.", "The change that spin–orbit coupling makes to the gap is from HSE06 made self-consistent with it.", "In our tests on 16 gaps under 4 eV, HSE06 with the coupling was 0.2 eV narrower than measured on average, and it can be 1 eV narrower in an ionic crystal.", "Coordinates of k are in the reciprocal axes of the conventional cell."], "structure": {"cell": {"a": 5.644, "c": 5.122}, "sites": [["Hg", "1a", 0, 0, 0], ["Ac", "1d", "1/3", "2/3", 0.5], ["I", "1e", "2/3", "1/3", 0], ["O", "6l", 0.3943, 0.0591, 0.7873]], "relaxed_in": "r²SCAN", "starting_structure": "a calculated one from the Alexandria database"}, "values": {"band_gap_eV": 3.13, "gap_type": "indirect", "valence_top_at": "near k = (0, 0, 0.29)", "conduction_bottom_at": "Γ", "least_direct_gap_eV": 3.22, "least_direct_gap_at": "Γ", "band_gap_with_spin_orbit_eV": 3.05, "least_direct_gap_with_spin_orbit_eV": 3.15}, "ground_state": {"method": "r²SCAN", "program": "dft", "energy_above_hull_meV_per_atom": 0, "band_gap_eV": 2.06, "band_gap_with_spin_orbit_eV": 1.97, "magnetic_order": "none"}, "run_times": {"this_property": ["HSE06 single point with band energies, 2 runs (9 atoms): 18 s (36 k-points, bands at 1 k-point) and 26 s (80 k-points, bands at 4 k-points) on 16 vCPUs.", "HSE06+SOC single point with band energies (9 atoms, 36 k-points, bands at 1 k-point): 2.9 min on 32 vCPUs (Intel Xeon).", "Together these used 1.7 vCPU-hours."]}}